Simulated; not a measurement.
{"formula": "BaRhGe3", "space_group": "I4mm", "property": "Raman spectrum", "method": {"name": "harmonic modes at Γ, from force constants by perturbation theory in r²SCAN", "program": "The DFT code, with our own scripts for the modes and their symmetries", "known_error": "In our tests on 8 metals, half of 23 measured Raman lines were met within 2.1%, but three were 13 to 15% off."}, "notes": ["Only a few kinds of bond are examined in naming a mode's motion, so it may also stretch others.", "The lines' areas aren't calculated.", "The k-points can move a metal's low modes far: in our tests a denser mesh raised one by half in one metal, and made a large imaginary one real in another."], "caution": "Some of these results are doubtful; see the notes after them.", "values": {"lines_allowed_by_symmetry": 8, "strongest_line_cm-1": null, "strongest_line_percent_of_area": null, "strongest_line_efficiency_1e-9_per_cm_per_sr": null, "total_efficiency_1e-9_per_cm_per_sr": null, "lines": [{"frequency_cm-1": 107, "symmetry": "E", "kinetic_energy_and_motion": "Ge 41%, Ba 34%, Rh 24%"}, {"frequency_cm-1": 118, "symmetry": "E", "kinetic_energy_and_motion": "Ge 80%"}, {"frequency_cm-1": 121, "symmetry": "A1", "kinetic_energy_and_motion": "Ba 60%, Ge 27%"}, {"frequency_cm-1": 144, "symmetry": "E", "kinetic_energy_and_motion": "Ge 71%, Ba 27%"}, {"frequency_cm-1": 147, "symmetry": "B1", "kinetic_energy_and_motion": "Ge 100%"}, {"frequency_cm-1": 180, "symmetry": "A1", "kinetic_energy_and_motion": "Ge 68%, Rh 27%; stretches Rh–Ge"}, {"frequency_cm-1": 198, "symmetry": "A1", "kinetic_energy_and_motion": "Ge 58%, Rh 37%; stretches Rh–Ge"}, {"frequency_cm-1": 212, "symmetry": "E", "kinetic_energy_and_motion": "Ge 61%, Rh 39%; stretches Rh–Ge"}], "optical_modes_by_where_symmetry_allows_them": {"Raman": "B1", "Raman and infrared": "3A1 + 4E"}}, "structure": {"cell": {"a": 4.54, "c": 10.292}, "sites": [["Ba", "2a", 0, 0, 0], ["Rh", "2a", 0, 0, 0.3497], ["Ge", "2a", 0, 0, 0.5938], ["Ge", "4b", 0, 0.5, 0.2481]], "relaxed_in": "r²SCAN", "starting_structure": "a calculated one from the Materials Project"}, "ground_state": {"method": "r²SCAN", "program": "dft", "energy_above_hull_meV_per_atom": 11, "magnetic_order": "none"}, "notes_on_the_results": {"notes": ["In r²SCAN the crystal has no gap, so any laser would be in resonance.", "A separate calculation of its harmonic spectrum, by frozen waves, found no imaginary mode at its own wavevectors."]}, "run_times": {"this_property": ["r²SCAN DFPT Γ-point phonons with their ground state (5 atoms, 864 k-points): 6.0 min on 16 vCPUs (AMD EPYC)."]}}